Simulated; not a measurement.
{"formula": "CaZnSi2O6", "space_group": "C2/c", "property": "lattice thermal conductivity", "of": {"temperature_K": 300}, "method": {"name": "the phonons' Boltzmann equation with three-phonon, four-phonon and isotope scattering, and wave-like tunnelling between branches, on forces from r²SCAN", "program": "The DFT code, phono3py 4.13 and FourPhonon 1.3, with our own scripts for the force constants", "known_error": "In our test of r²SCAN near 300 K on 44 crystals that are bonded in three dimensions, it lay typically 13% above single crystals' measured values and 50% above polycrystals', and one in ten was off by a factor of 2."}, "notes": ["The conductivity is a mean over directions, for the perfect lattice as it is at 0 K, whether or not that survives to this temperature.", "The force constants were fitted to the forces in 70 randomly displaced supercells, with Born charges found by perturbation theory with r²SCAN.", "The strongest bonds set the cubic forces' share, which says little of a loosely held atom.", "The carriers' medians are weighted by the heat that each mode carries, and that of the free path needn't be the product of the other two. These medians follow whichever modes still carry the heat, so more scattering can raise them.", "The carriers' speed along a direction is only its part that way, and the figures that name no direction are of the mean.", "Branches are counted from the lowest at each wavevector.", "The phonons' mesh has 350 wavevectors, and a listed mode's share of the heat is that of all its equivalent wavevectors together. The modes nearest Γ also stand for the longer waves that the mesh misses, so their shares, and those of the lowest frequencies, depend on the mesh.", "Tunnelling between branches is in the conductivity, and is left out of the shares of the heat and of the medians.", "The grains' walls are taken to scatter every phonon. The values by axis within one grain have the bulk crystal's tunnelling.", "An element's sites are numbered in the order in which the structure lists them.", "Wavevectors q are in the reciprocal axes of the conventional cell.", "The remaining notes are on the crystal's structure and ground state.", "The gap in r²SCAN is typically 20 to 30% too narrow, by our tests."], "values": {"conductivity_W_per_m_K": 5.2, "conductivity_by_axis_W_per_m_K": {"a": 4.2, "b": 3.8, "c": 7.5}, "principal_conductivities_W_per_m_K": [3.8, 4.2, 7.8], "isotopically_pure_conductivity_W_per_m_K": 5.3, "conductivity_in_100_nm_grains_W_per_m_K": 4.1, "conductivity_by_axis_within_one_100_nm_grain_W_per_m_K": {"a": 3.1, "b": 2.8, "c": 6.3}, "frequency_below_which_heat_is_carried_in_100_nm_grains_cm-1": {"50%": 114, "90%": 421}, "percent_of_heat_by_the_lowest_three_branches_in_100_nm_grains": 50, "lattice_thermal_diffusivity_mm2_per_s": 2.1, "isochoric_heat_capacity_MJ_per_m3_K": 2.55, "heat_carriers": {"median_free_path_nm": 17, "median_speed_km_per_s": 3.6, "median_lifetime_ps": 4.2, "percent_of_heat_capacity_that_carries_half_the_heat": 1.1}, "heat_carriers_along_the_best_direction": {"median_speed_km_per_s": 2.8, "median_lifetime_ps": 2.2, "percent_of_heat_capacity_that_carries_half_the_heat": 1.8}, "heat_carriers_along_the_worst_direction": {"median_speed_km_per_s": 2.7, "median_lifetime_ps": 6.7, "percent_of_heat_capacity_that_carries_half_the_heat": 0.33}, "frequency_below_which_heat_is_carried_cm-1": {"50%": 85, "90%": 334}, "percent_of_heat_by_frequency_cm-1": {"0 to 50": 20, "50 to 100": 36, "100 to 150": 12, "150 to 200": 11, "200 to 250": 7, "250 to 300": 3, "300 to 350": 2, "350 to 400": 1, "400 to 450": 2, "450 to 500": 2, "over 500": 4}, "percent_of_heat_by_branch": {"1": 18, "2": 22, "3": 21, "4": 3, "5": 2, "6": 1, "7 to 60": 33}, "modes_that_carry_the_most_heat": [{"branch": 3, "at": "q = (1/5, 0, 0)", "equivalent_wavevectors": 2, "frequency_cm-1": 54, "speed_km_per_s": 7.5, "lifetime_ps": 26, "percent_of_heat": 5.1}, {"branch": 3, "at": "q = (0, 1/5, 0)", "equivalent_wavevectors": 2, "frequency_cm-1": 49, "speed_km_per_s": 6.4, "lifetime_ps": 18, "percent_of_heat": 2.9}, {"branch": 2, "at": "q = (0, 1/5, 0)", "equivalent_wavevectors": 2, "frequency_cm-1": 32, "speed_km_per_s": 4.2, "lifetime_ps": 40, "percent_of_heat": 2.8}, {"branch": 3, "at": "q = (0, 0, 1/7)", "equivalent_wavevectors": 2, "frequency_cm-1": 75, "speed_km_per_s": 7.4, "lifetime_ps": 10, "percent_of_heat": 2.7}, {"branch": 1, "at": "q = (1/5, 1/5, 0)", "equivalent_wavevectors": 4, "frequency_cm-1": 37, "speed_km_per_s": 3.5, "lifetime_ps": 28, "percent_of_heat": 2.4}, {"branch": 2, "at": "q = (0, 0, 1/7)", "equivalent_wavevectors": 2, "frequency_cm-1": 41, "speed_km_per_s": 4.2, "lifetime_ps": 27, "percent_of_heat": 2.2}, {"branch": 3, "at": "q = (1/5, 1/5, 0)", "equivalent_wavevectors": 4, "frequency_cm-1": 73, "speed_km_per_s": 6.7, "lifetime_ps": 6.8, "percent_of_heat": 2.0}, {"branch": 1, "at": "q = (1/5, 0, 0)", "equivalent_wavevectors": 2, "frequency_cm-1": 26, "speed_km_per_s": 4.3, "lifetime_ps": 25, "percent_of_heat": 1.7}], "heat_capacity_weighted_anharmonic_linewidth_percent_of_frequency": 2.0, "cubic_forces_at_classical_thermal_displacements_percent_of_harmonic": 14, "four_phonon_percent_of_heat_carrying_phonons_scattering": 9, "tunnelling_percent_of_conductivity": 11}, "structure": {"cell": {"a": 9.815, "b": 8.95, "c": 5.256, "beta": 105.93}, "sites": [["Ca", "4e", 0, 0.2009, 0.25], ["Zn", "4e", 0, 0.5943, 0.25], ["Si", "8f", 0.2136, 0.0927, 0.7699], ["O", "8f", 0.1164, 0.4111, 0.1439], ["O", "8f", 0.1396, 0.2492, 0.6775], ["O", "8f", 0.1499, 0.0186, 0.005]], "relaxed_in": "r²SCAN", "starting_structure": "a measured one from the Crystallography Open Database"}, "ground_state": {"method": "r²SCAN", "program": "dft", "energy_above_hull_meV_per_atom": 10, "magnetic_order": "none"}, "notes_on_the_results": {"notes": ["The direction of the lowest principal value lies along b.", "The conductivity would be 9% higher without four-phonon scattering, and unchanged in the relaxation-time approximation.", "Our own correction for the longest sound waves, which phono3py's mesh samples poorly, gives 13% of the conductivity.", "Tunnelling isn't calculated again for the mean values without four-phonon scattering, with one isotope of each element and in grains, but is held at 0.60 W/(m K).", "By the fitted force constants, the lowest optical mode at Γ is 106 cm⁻¹, with 68% of its kinetic energy on Ca, 12% on Si and 12% on O; and the lowest mode of the waves that double the cell, at q = (1/2, 1/2, 0), is 75 cm⁻¹, with 35% of its kinetic energy on Zn, 25% on O (12% on O1), 24% on Ca and 16% on Si.", "A separate calculation of its harmonic spectrum, by frozen waves, found no imaginary mode at its own wavevectors."]}, "run_times": {"this_property": ["Drawing of randomly displaced supercells: 2 s on 4 vCPUs (AMD EPYC).", "r²SCAN single point, 68 runs: from 7 s (60 atoms, 2×2×2 k-mesh) to 22 s (100 atoms, 2×2×2 k-mesh) on 16 vCPUs (AMD EPYC), summing to 15 min.", "r²SCAN single point, 6 runs: from 13 s (60 atoms, 6 k-points) to 24 s (100 atoms, 2 k-points) on 4 vCPUs (AMD EPYC), summing to 1.9 min.", "r²SCAN DFPT permittivity and Born charges with their ground state (20 atoms, 45 k-points, further k-points of its own for the field's response): 17 s on 16 vCPUs (AMD EPYC).", "phono3py and FourPhonon, phonon Boltzmann transport with three-phonon scattering and randomly sampled four-phonon processes, after a fit of force constants to given forces (20 atoms, 350 three-phonon q-points): 5.5 min on 16 vCPUs (Intel Xeon).", "Together these used 5.7 vCPU-hours."]}}